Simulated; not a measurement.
{"formula": "ScZrMo4", "space_group": "F-43m", "property": "dilute substitutional solute", "of": {"solute": "Ba"}, "method": {"name": "r²SCAN supercell, relaxed in a fixed cell and corrected for its strain", "program": "dft", "known_error": "In pure non-magnetic metals, plain r²SCAN missed 22 measured heats of solution by 0.13 eV on average and up to 0.5, 32 changes of volume by 0.6 Å³ and up to 3.8, with transition metals' the worst, and 18 bindings with a vacancy by 0.07 eV and up to 0.2, and all three heats at saturation were 0.3 to 0.7 eV too high; no compound was checked."}, "notes": ["One atom of Ba took the place of one of Zr or Sc or Mo in a supercell of 48 atoms that repeats every 10.7 Å, and the atoms were relaxed in the fixed cell. Each of three unlike sites was calculated."], "values": {"replaces": "Zr", "heat_of_solution_from_its_element_eV": 4.14, "chemical_potential_of_the_replaced_atom_for_that_heat_from_its_element_eV": -0.4, "heat_of_solution_at_saturation_eV": 4.14, "change_of_volume_Å3_per_solute_atom": 8.6}, "structure": {"cell": {"a": 7.579}, "sites": [["Sc", "4a", 0, 0, 0], ["Zr", "4c", 0.25, 0.25, 0.25], ["Mo", "16e", 0.6252, 0.6252, 0.6252]], "relaxed_in": "r²SCAN", "starting_structure": "a calculated one from the Alexandria database"}, "ground_state": {"method": "r²SCAN", "program": "dft", "energy_above_hull_meV_per_atom": 4, "magnetic_order": "none"}, "notes_on_the_results": {"notes": ["Its heat of solution on Zr is 4.14 eV, counted from bcc Ba (space group Im-3m). That is for the growth of the host that favours the solute most, with a chemical potential, counted from the element at 0 K, of −0.40 eV for Zr, in equilibrium with elemental Mo, elemental Sc and solid ScZr₃Mo₈ (structure by analogy). The heat would be 4.21 eV on Sc and 4.57 eV on Mo, in the growth that favours each. None of the compounds of Ba that were calculated would form first in that growth, so the heat at saturation is the same. The higher the heat at saturation, the less dissolves.", "With the Ba on Zr, relaxing moves the nearest atoms: 12 Mo by 0.07 Å outwards; 4 Sc by 0.04 Å outwards. The Ba stays on the site, and as nearest neighbours has 12 Mo at 3.21 Å and 4 Sc at 3.32 Å. By the cell's stress and the host's bulk modulus, each atom of Ba would swell the crystal by 8.6 Å³, or 48% of a mean atom's volume. For the fixed cell's strain, 0.03 eV has been taken off its energy there. This state has no moments, and no run started with one on the solute.", "On Sc the Ba would change the volume by +8.7 Å³, and has 12 Mo at 3.22 Å and 4 Zr at 3.31 Å. On Mo it would change the volume by +12.4 Å³, and has 6 Mo at 2.78 to 2.83 Å, 3 Sc at 3.22 Å and 3 Zr at 3.22 Å.", "No site between the atoms was calculated. Each cell was relaxed again after the Ba had been pushed 0.3 Å off its place, so that no symmetry could hold it. That gained no more than 0.02 eV. A lower form may still have been missed. Zero-point motion and the entropy of vibrations are left out."]}, "run_times": {"this_property": ["Choice of a supercell: 3 s on 16 vCPUs (AMD EPYC).", "r²SCAN single point, 3 runs (6 atoms, 12×12×12 k-mesh): 22 to 24 s each on 4 vCPUs (Intel Xeon), summing to 68 s.", "r²SCAN single point, 6 runs (48 atoms): from 22 s (16 k-points, spin-polarised) to 1.9 min (6×6×6 k-mesh) on 16 vCPUs, summing to 5.6 min.", "r²SCAN relaxation in a fixed cell, 9 runs (48 atoms, 16 k-points): from 14 s (4 steps) to 1.9 min (8 steps) on 16 vCPUs (Intel Xeon), summing to 7.2 min.", "Together these used 3.5 vCPU-hours.", "Its runs, timed or not, include those on the perfect crystal, but not any shared ones behind its elements' energies and its competing phases."]}}